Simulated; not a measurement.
{"formula": "TiNi", "space_group": "Cmcm", "property": "lattice thermal conductivity", "of": {"temperature_K": 600}, "method": {"name": "the phonons' Boltzmann equation by relaxation times, with three-phonon and isotope scattering but none by electrons, and wave-like tunnelling between branches, on forces from r²SCAN", "program": "The DFT code and phono3py 4.13, with our own scripts for the force constants", "known_error": "In our tests near 300 K, some in PBEsol, crystals that were too anharmonic for this method or had imaginary modes came out at 0.3 to 4 times the measured value."}, "notes": ["In r²SCAN the crystal has no gap, or one of under 0.1 eV. Heat that electrons carry, which is most of a good metal's, is left out, and so is their scattering of phonons. In our test, InAs, InSb and black phosphorus, whose calculated gaps are under 0.1 eV, came within 13% of their measured conductivities. Cu, TiC and θ-TaN came within 15% of the lattice's part in published calculations that have that scattering, but W was 4 times as high. Al was about 2 to 3.5 times as high as published even without it. TiN, HfN, TaC and NbC, which were checked for their high values, were 4 to 9 times as high as published lattice parts.", "The supercells' electrons are smeared by 0.2 eV, which weakens any anomaly that comes from the Fermi surface.", "Wavevectors q are in the reciprocal axes of the conventional cell."], "caution": "Some of these results are doubtful; see the notes after them.", "values": {"conductivity_W_per_m_K": null}, "structure": {"cell": {"a": 2.903, "b": 9.371, "c": 3.976}, "sites": [["Ti", "4c", 0, 0.1422, 0.25], ["Ni", "4c", 0, 0.4147, 0.25]], "relaxed_in": "r²SCAN", "starting_structure": "a measured one from the Crystallography Open Database"}, "ground_state": {"method": "r²SCAN", "program": "dft", "energy_above_hull_meV_per_atom": 0, "magnetic_order": "none"}, "notes_on_the_results": {"notes": ["The conductivity isn't settled, since the fitted force constants give imaginary phonons, among them one of 10i cm⁻¹ at q = (0, 1/2, 0) (in the Brillouin zone of Cmcm), with 57% of its kinetic energy on Ni and 43% on Ti, which may be the fit's error or a real instability.", "With the imaginary modes simply left out, phono3py gives 5.1 W/(m K) at 600 K, as a mean over directions, with principal values from 3.8 to 7.2. That is by relaxation times and tunnelling, and without four-phonon scattering. It may be far off, and counts as no value. In our test in DFT, five real crystals with modes of up to 110i cm⁻¹ came out at 0.3 to 1.9 times their measured conductivities.", "A separate calculation of its harmonic spectrum, by frozen waves, found no imaginary mode at its own wavevectors.", "The remaining notes are on the crystal's structure and ground state.", "The crystal's relaxation began in space group P2_1/m with 4 atoms in the primitive cell, and ended within 0.03 Å of the higher symmetry of space group Cmcm."]}, "run_times": {"this_property": ["Drawing of randomly displaced supercells: 1 s on 4 vCPUs (Intel Xeon).", "r²SCAN single point, 114 runs: from 15 s (20 atoms, 60 k-points) to 1.9 min (32 atoms, 48 k-points) on 16 vCPUs, summing to 64 min.", "r²SCAN single point, 18 runs (16 atoms): from 38 s (4×4×4 k-mesh) to 59 s (81 k-points) on 4 vCPUs (AMD EPYC), summing to 14 min.", "phono3py, harmonic phonons, after a fit of force constants to given forces (4 atoms, 3,990 q-points): 13 s on 16 vCPUs (AMD EPYC).", "phono3py, phonon Boltzmann transport by relaxation times with three-phonon scattering, after a fit of force constants to given forces (4 atoms, 3,990 q-points): 4.9 min on 16 vCPUs (AMD EPYC).", "Together these used 19 vCPU-hours."]}}